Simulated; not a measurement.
{"formula": "Sc4Ga2S", "space_group": "C2/m", "property": "optical response and colour of a metal", "method": {"name": "r²SCAN", "program": "dft", "known_error": "In our tests on 21 metals, its reflectance near 633 nm missed the measured one by 4 percentage points in the median, but by 19 to 28 in copper, TiN and AuAl₂, and in an earlier test by 38 in VN."}, "notes": ["The spectrum is that of independent particles, without local fields or spin–orbit coupling. The free electrons' damping isn't calculated, but taken as 0.1 eV. The transitions between bands are smeared by 0.1 eV, and their lifetimes, which would smooth peaks and dips, are left out.", "A reflectance is a flat surface's at normal incidence, and the colour is that of its mirror reflection in daylight. They and ε are means over polarisations. The film is free-standing and has that mean ε, and the sunlight is AM1.5G. The sphere is far smaller than the wavelength, and a value for a range is a mean over photon energy.", "The lowest plasmon is taken as the first energy at which ε₁ rises through zero with an ε₂ under 2, or under 5 if that zero is sharp. The strongest peak of energy loss can lie far higher. Over 8 eV ε₁ often grazes zero, so the plasmon can be many eV wide, and another zero could have counted. Its energy hasn't been tested against measurement."], "values": {"unscreened_plasma_energy_of_free_electrons_eV": 2.83, "least_unscreened_plasma_energy_over_polarisations_eV": 2.05, "polarisation_of_plasmon_and_onset": "in the direction in which the crystal conducts best", "lowest_plasmon_eV": 15.09, "interband_onset_eV": null, "reflectance_percent": {"450 nm": 40, "550 nm": 49, "633 nm": 48, "650 nm": 47}, "permittivity_at_633_nm": {"ε1": 1.5, "ε2": 16}, "interband_ε2": {"0.5 eV": 52, "0.75 eV": 31, "1 eV": 29, "1.25 eV": 26, "1.5 eV": 17, "2 eV": 16, "3 eV": 8.3, "5 eV": 8.9}, "colour_CIELAB": {"L*": 75, "a*": -2, "b*": 9, "C*": 9}, "sunlight_absorbed_by_an_opaque_piece_percent": 48, "daylight_through_a_10_nm_film_percent": 32, "width_of_hyperbolic_range_eV": 0.0, "absorption_of_a_small_sphere_in_water_um2_per_um3": {"400 to 700 nm": 21, "700 to 1350 nm": 6.9}, "mean_interband_ε2_from_800_to_2500_nm": 29}, "structure": {"cell": {"a": 11.057, "b": 3.834, "c": 7.894, "beta": 123.67}, "sites": [["Sc", "4i", 0.0911, 0, 0.3725], ["Sc", "4i", 0.3268, 0, 0.9195], ["Ga", "4i", 0.3743, 0, 0.3349], ["S", "2a", 0, 0, 0]], "relaxed_in": "r²SCAN", "starting_structure": "a calculated one from the Alexandria database"}, "ground_state": {"method": "r²SCAN", "program": "dft", "energy_above_hull_meV_per_atom": 58, "magnetic_order": "none"}, "notes_on_the_results": {"notes": ["The free electrons' plasma energy is 2.83 eV (3.4 along b, 2.9 at 19° from c and 2.0 at 15° from a). The plasmon is given for light polarised in the direction in which the crystal conducts best. That polarisation's ε₁ first rises through zero at 2.76 eV, but with an ε₂ of 8.1 that is too damped to count as a plasmon. The lowest zero that is sharp, or has little loss, is the plasmon at 15.09 eV.", "Up to 8 eV, the mean ε₂ of the transitions between bands has a local peak of 9.2 at 5.4 eV. For light polarised in the direction in which the crystal conducts best, the ε₂ of the transitions between bands is already over 1 at 0.3 eV, the lowest energy that is looked at, so no onset is given. A clear window, in which it stays under 1 just above the plasmon, is looked for only where the plasmon lies under 5 eV.", "At 633 nm, depending on the polarisation, the reflectance runs from 44 to 53%, a contrast of 8 points by the unrounded values.", "The absorption of a small sphere of it in water has no strong, clear peak between 0.5 and 5 eV, but rises to 47 μm² per μm³ by 5 eV. The sphere's plasmon needs ε₁ near −3.5 and a small ε₂.", "From 0.3 eV, the lowest energy that is looked at, to 1.23 eV, ε₁ is negative for one polarisation and positive for another, and that is the widest of several such stretches. But to count as hyperbolic it has to be larger in size than ε₂ in both, and no such range is 0.05 eV wide. Within that stretch it comes nearest at 0.71 eV, where ε is −15 + 34i nearly perpendicular to the ab plane and 13 + 31i at 8° from a."]}, "run_times": {"this_property": ["r²SCAN single point with independent-particle optics (7 atoms, 450 k-points, 100 bands, k·p interpolation between the k-points): 80 s on 4 vCPUs (AMD EPYC)."]}}